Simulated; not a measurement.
{"formula": "CaY2Ge4O12", "space_group": "Cmme", "property": "spin–orbit splittings at the band edges", "method": {"name": "r²SCAN with spin–orbit coupling", "program": "dft", "known_error": "In our tests on 11 semiconductors with no atom heavier than tellurium, r²SCAN's split-off energies were typically 5% under the measured ones (in Carrier and Wei, arXiv:cond-mat/0403409), while its gaps are usually too narrow, and its spin splittings have had only one test against measurement (Sakano et al., arXiv:1205.3005)."}, "notes": ["The bands, and so the gap, were made self-consistent with spin–orbit coupling, with no atom moved.", "The crystal has an inversion, which with time reversal keeps every level twofold, so no band's spins are split.", "The remaining notes are on the crystal's structure and ground state.", "The gap in r²SCAN is typically 20 to 30% too narrow, by our tests."], "structure": {"cell": {"a": 14.159, "b": 14.182, "c": 5.071}, "sites": [["Ca", "4c", 0, 0, 0], ["Y", "4a", 0.25, 0, 0], ["Y", "4e", 0.25, 0.25, 0], ["Ge", "16o", 0.1141, 0.1356, 0.4959], ["O", "8m", 0, 0.1304, 0.6478], ["O", "8n", 0.126, 0.25, 0.336], ["O", "16o", 0.1224, 0.0546, 0.2465], ["O", "16o", 0.1927, 0.1347, 0.7572]], "relaxed_in": "r²SCAN", "starting_structure": "a calculated one from the Materials Project"}, "values": {"r²SCAN_gap_without_the_coupling_eV": 4.1, "r²SCAN_gap_with_the_coupling_eV": 4.11, "valence_top_at": "Γ", "conduction_bottom_at": "Γ", "valence_spin_splitting_meV": 0, "valence_spin_splitting_coefficient_α_eV_Å": 0, "conduction_spin_splitting_meV": 0, "conduction_spin_splitting_coefficient_α_eV_Å": 0}, "ground_state": {"method": "r²SCAN", "program": "dft", "energy_above_hull_meV_per_atom": 14, "magnetic_order": "none"}, "notes_on_the_results": {"notes": ["Without the coupling, neither edge is a threefold level that lies clear of the other bands, so no split-off energy is given."]}, "run_times": {"this_property": ["r²SCAN+SOC single point with band energies (38 atoms, 24 k-points, with a search for the band edges over many further k-points): 38 s on 16 vCPUs (AMD EPYC)."]}}